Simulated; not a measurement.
{"formula": "Ca2YW2O8(AsO4)", "space_group": "I4_1/a", "property": "electronic permittivity and Born charges", "method": {"name": "HSE06 perturbation theory, with the ions held, on the structure from r²SCAN", "program": "dft", "known_error": "In our tests of HSE06 on 19 crystals without moments, the electronic permittivity was typically 2% from the measured one, and at worst 35% too low."}, "notes": ["The indices and the reflectance, at normal incidence, hold well below the gap and above the vibrations, and the polarisability is by Clausius and Mossotti's relation. A single permittivity is a mean over directions, and the single index and the reflectance follow from the mean electronic permittivity. The principal indices are listed lowest first, and the birefringence is their spread.", "Tensors have x along a and y in the plane of a and b, and a Born tensor is that of the atom at its site's listed position, with a row for each direction of the field. An element's sites are numbered in the structure's order.", "The structure's stability wasn't tested in HSE06.", "The values leave out spin–orbit coupling.", "The remaining notes are on the crystal's structure and ground state.", "In a wide-gap oxide of Ti, V, Nb, Ta, Mo or W, the gap in r²SCAN is typically 0 to 15% below the measured edge of absorption, by our tests."], "structure": {"origin_choice": 2, "cell": {"a": 5.144, "c": 33.953}, "sites": [["Ca", "8e", 0, 0.25, 0.4591], ["Y", "4a", 0, 0.25, 0.125], ["W", "8e", 0, 0.25, 0.2978], ["As", "4b", 0, 0.25, 0.625], ["O", "16f", 0.1345, 0.0089, 0.2665], ["O", "16f", 0.1592, 0.474, 0.071], ["O", "16f", 0.1852, 0.0427, 0.5976]], "relaxed_in": "r²SCAN", "starting_structure": "a measured one from the Crystallography Open Database"}, "values": {"electronic_permittivity": 3.56, "refractive_index": 1.89, "principal_refractive_indices": [1.872, 1.892, 1.892], "birefringence": 0.02, "reflectance_below_the_gap": 0.094, "electronic_polarisability_Å3_per_formula_unit": 24.7, "electronic_permittivity_tensor": [[3.58, 0, 0], [0, 3.58, 0], [0, 0, 3.5]], "born_charges_e": [{"site": "Ca", "mean": 2.78, "tensor": [[3.09, -0.06, 0], [0, 2.73, 0], [0, 0, 2.51]]}, {"site": "Y", "mean": 4.08, "tensor": [[4.0, -0.36, 0], [0.36, 4.0, 0], [0, 0, 4.25]]}, {"site": "W", "mean": 5.08, "tensor": [[5.1, 0.21, 0], [-0.44, 5.12, 0], [0, 0, 5.03]]}, {"site": "As", "mean": 3.76, "tensor": [[3.78, -0.08, 0], [0.08, 3.78, 0], [0, 0, 3.71]]}, {"site": "O1", "mean": -1.87, "tensor": [[-1.42, 0.7, 0.51], [0.75, -2.19, -0.86], [0.49, -0.96, -1.99]]}, {"site": "O2", "mean": -2.09, "tensor": [[-1.68, 0.72, -0.3], [0.77, -2.67, 0.95], [-0.21, 0.85, -1.91]]}, {"site": "O3", "mean": -1.93, "tensor": [[-2.06, 0.42, 0.48], [0.39, -1.89, -0.01], [0.42, -0.16, -1.86]]}]}, "measured": ["Measured: refractive index 1.92 (paraniite-(Y), single crystal, at 589 nm, along c)."], "ground_state": {"method": "r²SCAN", "program": "dft", "energy_above_hull_meV_per_atom": 0, "magnetic_order": "none"}, "run_times": {"this_property": ["HSE06 single point (36 atoms, 9 k-points): 19 s on 16 vCPUs (AMD EPYC).", "HSE06 DFPT permittivity and Born charges with their ground state (36 atoms, 9 k-points): 13 min on 16 vCPUs (AMD EPYC).", "Together these used 3.6 vCPU-hours."]}}